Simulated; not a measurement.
{"formula": "Mg2Ir5InSi2", "space_group": "P4/mbm", "property": "optical response and colour of a metal", "method": {"name": "r²SCAN", "program": "dft", "known_error": "In our tests on 21 metals, its reflectance near 633 nm missed the measured one by 4 percentage points in the median, but by 19 to 28 in copper, TiN and AuAl₂, and in an earlier test by 38 in VN."}, "notes": ["The spectrum is that of independent particles, without local fields or spin–orbit coupling. The free electrons' damping isn't calculated, but taken as 0.1 eV. The transitions between bands are smeared by 0.1 eV, and their lifetimes, which would smooth peaks and dips, are left out.", "The lowest plasmon is taken as the first energy at which ε₁ rises through zero with an ε₂ under 2, or under 5 if that zero is sharp. The strongest peak of energy loss can lie far higher. Over 8 eV ε₁ often grazes zero, so the plasmon can be many eV wide, and another zero could have counted. Its energy hasn't been tested against measurement."], "structure": {"cell": {"a": 9.516, "c": 3.415}, "sites": [["Mg", "4g", 0.1722, 0.6722, 0], ["Ir", "2c", 0, 0.5, 0.5], ["Ir", "8j", 0.0726, 0.2122, 0.5], ["In", "2a", 0, 0, 0], ["Si", "4g", 0.3724, 0.8724, 0]], "relaxed_in": "r²SCAN", "starting_structure": "a calculated one from the Alexandria database"}, "values": {"unscreened_plasma_energy_of_free_electrons_eV": 4.42, "least_unscreened_plasma_energy_over_polarisations_eV": 2.72, "polarisation_of_plasmon_and_onset": "along c", "lowest_plasmon_eV": 19.64, "interband_onset_eV": null, "reflectance_percent": {"450 nm": 48, "550 nm": 56, "633 nm": 58, "650 nm": 58}, "permittivity_at_633_nm": {"ε1": -3.7, "ε2": 15}, "interband_ε2": {"0.5 eV": 100, "0.75 eV": 47, "1 eV": 23, "1.25 eV": 20, "1.5 eV": 19, "2 eV": 14, "3 eV": 11, "5 eV": 6.6}, "plasmonic_quality_−ε1/ε2_at_633_nm": 0.25, "colour_CIELAB": {"L*": 80, "a*": -2, "b*": 7, "C*": 7}, "sunlight_absorbed_by_an_opaque_piece_percent": 40, "daylight_through_a_10_nm_film_percent": 28, "width_of_hyperbolic_range_eV": 0.0, "absorption_of_a_small_sphere_in_water_um2_per_um3": {"400 to 700 nm": 19, "700 to 1350 nm": 6.0}, "mean_interband_ε2_from_800_to_2500_nm": 36}, "ground_state": {"method": "r²SCAN", "program": "dft", "energy_above_hull_meV_per_atom": 46, "magnetic_order": "none"}, "notes_on_the_results": {"notes": ["A reflectance is a flat surface's at normal incidence, and the colour is that of its mirror reflection in daylight. They and ε are means over polarisations. The film is free-standing, and the sunlight is AM1.5G. The sphere is far smaller than the wavelength, and a value for a range is a mean over photon energy.", "The crystal is so anisotropic that the film is calculated from the whole tensor of ε, and not from its mean. The film's value is the daylight that passes through flat grains which are much wider than the wavelength, averaged over all their orientations, for unpolarised light that falls face on. A single crystal 10 nm thick would pass 25 to 31%, depending on its orientation. A film whose grains are far smaller than its thickness would pass 29%, by Bruggeman's effective medium. We haven't tested either model of the grains against a measured film, and grains of a size between them can give a value outside both.", "The free electrons' plasma energy is 4.42 eV (2.7 across c and 6.6 along c). The plasmon is given for light polarised along c, where the crystal conducts best. That polarisation's ε₁ first rises through zero at 3.38 eV, but with an ε₂ of 6.1 that is too damped to count as a plasmon. The lowest zero that is sharp, or has little loss, is the plasmon at 19.64 eV.", "For light polarised along c, the ε₂ of the transitions between bands is already over 1 at 0.3 eV, the lowest energy that is looked at, so no onset is given. A clear window, in which it stays under 1 just above the plasmon, is looked for only where the plasmon lies under 5 eV.", "At 633 nm, by axis, ε is 4.7 + 16i across c and −21 + 12i along c. Depending on the polarisation, it reflects 46% across c and 81% along c, a contrast of 35 points.", "The absorption of a small sphere of it in water has no strong, clear peak between 0.5 and 5 eV, but rises to 50 μm² per μm³ by 5 eV. The sphere's plasmon needs ε₁ near −3.5 and a small ε₂.", "From 1.29 eV to 3.38 eV, ε₁ is negative for one polarisation and positive for another, and that is the widest of several such stretches. But to count as hyperbolic it has to be larger in size than ε₂ in both, and no such range is 0.05 eV wide. Within that stretch it comes nearest at 1.80 eV, where ε is 5.9 + 16i across c and −25 + 17i along c."]}, "run_times": {"this_property": ["r²SCAN single point with independent-particle optics (20 atoms, 224 k-points, 112-point k-mesh for the optics, 274 bands, k·p interpolation between the k-points): 7.5 min on 4 vCPUs (Intel Xeon)."]}}